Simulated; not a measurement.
{"formula": "Rb2Nb3Cl9", "space_group": "C2/m", "property": "relaxed structure and formation energy", "method": {"name": "r²SCAN+rVV10", "program": "dft", "known_error": "On compounds with a large volume per atom in our tests, it missed measured formation enthalpies by 0.06 eV per atom and volumes by 1.7% on average. Its competing phases and elements may have used any of our builds. Put on one zero, their energies agreed within 0.13 meV per atom in nine of ten, but about one magnetic run in fifty ended in another state."}, "notes": ["A learned potential took the relaxation's first steps, and DFT finished it. No distortion of lower symmetry was looked for, except any that an order of spins or orbitals brings, so the crystal may be unstable against one.", "The hull is built from a list of measured and predicted phases of these elements, in the same method. Most of those were relaxed by a learned potential and then loosely by DFT, which in a few left the potential's cell as it was.", "In our tests the cohesive energies of 22 transition metals missed by 0.4 eV per atom on average, and a compound carries its elements' errors in proportion.", "A label such as Nb1 counts that element's sites, in the structure's order.", "The formation energy is relative to bcc Rb, bcc Nb and Cl₂ molecules.", "Our list of phases has no other structure of this formula, so none was compared.", "The gap of a halide in r²SCAN+rVV10 is typically 25 to 35% too narrow, by our tests."], "values": {"formation_energy_eV_per_atom": -1.838, "energy_above_hull_meV_per_atom": 0, "cohesive_energy_eV_per_atom": 4.25, "band_gap_eV": 1.19, "gap_is_direct": false, "least_direct_gap_eV": 1.21, "density_g_per_cm3": 3.49, "volume_Å3_per_atom": 26.11, "magnetic_order": "none", "dimensions_of_bonding": 3, "is_polar": false, "nearest_neighbours_Å": {"Nb–Cl": 2.46, "Rb–Cl": 3.13}, "neighbours": {"Rb": "11 Cl at 3.13 to 3.98 Å [1 more Cl at 4.74 Å]", "Nb1 and Nb2": "5 Cl at 2.46 to 2.60 Å and 4 Nb at 2.92 to 2.93 Å", "Cl1 and Cl4": "2 Nb at 2.46 to 2.47 Å (72 to 73° apart) and 2 Rb at 3.47 to 3.85 Å", "Cl2": "2 Nb at 2.49 Å (72° apart) and 4 Rb (2 at 3.87 and 2 at 3.92 Å)", "Cl3": "1 Nb at 2.55 Å and 2 Rb at 3.13 Å", "Cl5": "1 Nb at 2.60 Å and 3 Rb (1 at 3.17, 1 at 3.18 and 1 at 3.23 Å)", "Cl6": "2 Nb at 2.47 Å (73° apart) and 2 Rb at 3.42 and 3.98 Å"}, "lowest_mixture_of_other_formulas": [{"formula": "RbNb4Cl11", "space_group": "Pmma", "share_of_atoms": 0.8, "formation_energy_eV_per_atom": -1.736, "structure_is_from": "the Materials Project"}, {"formula": "RbCl", "space_group": "Pm-3m", "share_of_atoms": 0.186, "formation_energy_eV_per_atom": -2.282, "structure_is_from": "the Materials Project"}, {"formula": "Nb", "share_of_atoms": 0.014}], "energy_above_that_mixture_meV_per_atom": -25}, "structure": {"cell": {"a": 10.658, "b": 16.055, "c": 9.654, "beta": 117.75}, "sites": [["Rb", "8j", 0.0988, 0.1551, 0.322], ["Nb", "4i", 0.3973, 0, 0.1376], ["Nb", "8j", 0.1367, 0.4091, 0.1413], ["Cl", "4g", 0, 0.2849, 0], ["Cl", "4i", 0.1738, 0, 0.6653], ["Cl", "4i", 0.2683, 0, 0.3039], ["Cl", "8j", 0.0399, 0.3918, 0.3262], ["Cl", "8j", 0.1914, 0.2056, 0.681], ["Cl", "8j", 0.218, 0.1083, 0.9953]], "relaxed_in": "r²SCAN+rVV10", "before_relaxation": {"source": "a calculated one from the Materials Project", "space_group": "C2/m", "cell": {"a": 10.554, "b": 16.927, "c": 9.805, "beta": 116.45}, "sites": [["Rb", "8j", 0.1064, 0.1589, 0.3207], ["Nb", "4i", 0.3894, 0, 0.1313], ["Nb", "8j", 0.1342, 0.4132, 0.1398], ["Cl", "4g", 0, 0.2945, 0], ["Cl", "4i", 0.1802, 0, 0.6709], ["Cl", "4i", 0.2509, 0, 0.2919], ["Cl", "8j", 0.0284, 0.3973, 0.3179], ["Cl", "8j", 0.1957, 0.1961, 0.6812], ["Cl", "8j", 0.2114, 0.1036, 0.9899]]}}, "notes_on_the_results": {"notes": ["Through its 5 Cl, each Nb shares corners with 4 Nb (Nb–Cl–Nb 72 to 73°). That count leaves out Rb.", "The RbCl in the mixture lies 5 meV per atom below its usual form, which is in space group Fm-3m (COD 9009736).", "No lower state came from starting with parallel or opposed spins.", "The band gap is indirect, from the zone-boundary point k = (0, 0, 0.5) to the zone-boundary point k = (0, 1, 0.5). The least direct gap lies at the zone-boundary point k = (0, 0, 0.5). Here k is in the reciprocal axes of the conventional cell."]}, "run_times": {"relaxation_and_ground_state": ["r²SCAN+rVV10 single point, 2 runs (28 atoms): 9 s (8 k-points, light settings) and 60 s (20 k-points, spin-polarised) on 4 vCPUs.", "r²SCAN+rVV10 single point, 2 runs (28 atoms): 11 s (60 k-points) and 12 s (8 k-points, spin-polarised, light settings) on 16 vCPUs (AMD EPYC).", "r²SCAN+rVV10 relaxation, 2 runs (28 atoms): 17 s (16 k-points, 2 steps) and 44 s (20 k-points, 7 steps) on 4 vCPUs.", "r²SCAN+rVV10 single point with band energies (28 atoms, 16 k-points, bands at 57 k-points): 33 s on 4 vCPUs (AMD EPYC 9R05).", "r²SCAN+rVV10 single point with band energies (28 atoms, 16 k-points, bands at 27 k-points): 23 s on 16 vCPUs (Intel Xeon).", "Together these used 23 vCPU-minutes."]}}